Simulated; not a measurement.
{"formula": "Li5La5Si4N12", "space_group": "P-4b2", "property": "point defect", "of": {"defect": "N vacancy", "site": ["N", "8i", 0.0301, 0.3325, 0.8051]}, "method": {"name": "HSE06 supercell at one k-point, with the atoms held where r²SCAN left them after a search in PBEsol, and corrected for its size", "program": "VASP 6.6.1, with our DFT code for the band gap and the permittivities, and pydefect 0.10.1 for the correction", "known_error": "Seven anion vacancies' levels were 0.5 eV from measured ones on average."}, "notes": ["The remaining notes are on the crystal's structure and ground state.", "The gap in r²SCAN is typically 20 to 30% too narrow, by our tests."], "caution": "Some of these results are doubtful; see the notes after them.", "structure": {"cell": {"a": 11.043, "c": 5.586}, "sites": [["Li", "2c", 0, 0.5, 0], ["Li", "8i", 0.1153, 0.293, 0.1443], ["La", "2d", 0, 0.5, 0.5], ["La", "8i", 0.1178, 0.8773, 0.2672], ["Si", "8i", 0.1105, 0.7323, 0.7628], ["N", "4g", 0.2128, 0.7128, 0], ["N", "4h", 0.1722, 0.6722, 0.5], ["N", "8i", 0.0301, 0.3325, 0.8051], ["N", "8i", 0.1062, 0.8909, 0.734]], "relaxed_in": "r²SCAN", "starting_structure": "a calculated one from the Materials Project"}, "values": {"host_band_gap_eV": 3.54, "stable_charges": [3, 2, 1, 0], "further_charges_may_be_stable": true, "transition_levels": [{"charges": "+3/+2", "above_valence_band_eV": 0.97, "below_conduction_band_eV": 2.57}, {"charges": "+2/+1", "above_valence_band_eV": 1.27, "below_conduction_band_eV": 2.27}, {"charges": "+1/0", "above_valence_band_eV": 3.04, "below_conduction_band_eV": 0.5}]}, "ground_state": {"method": "r²SCAN", "program": "our DFT code", "energy_above_hull_meV_per_atom": 0, "magnetic_order": "none"}, "notes_on_the_results": {"notes": ["Charges from +3 to −1 were calculated, in a supercell of 104 atoms whose images lie 11.2 Å apart. There, at one mean-value k-point, away from Γ, VASP relaxed 14 defect structures with PBEsol, and then, with r²SCAN, the best at each charge that the defect held. A relaxation stops, often at its first step in the second functional, once it is predicted to gain under 4 meV more in the first or 8 meV in the second, and that gain is counted. One that runs out of steps may have up to 50 meV left. The size correction (after Kumagai and Oba) uses a static permittivity of 17.3 to 18.5 by axis. Of three sites it is on the one that is lowest at a charge of +3, by 0.20 and 0.52 eV in PBEsol. Its other charges were started only there, and on another site its levels may differ. Of the four sites that N has, only three were calculated.", "VASP then ran HSE06 on five of the defect's structures and on the perfect cell, with the atoms held. Those are the states that were stable in r²SCAN or might become so, and the hybrid hasn't tested any other charge. The valence-band top is the perfect cell's highest level, moved by r²SCAN's step from its k-point to the true top, and the gap of 3.5 eV is HSE06's by our DFT code.", "A carrier is widely spread in the hybrid. In so small a cell its exchange with itself and the size correction then make its level too deep, so that isn't settled.", "A charge of −1 isn't counted, since its last carriers are probably the band's own, which only so small a cell holds near the defect.", "As the Fermi level rises through the gap, the defect's charge seems to go from +3 to +2, then +1, then 0, then −1. (+3/+2) lies 0.97 eV above the valence-band top and 2.57 eV below the conduction-band bottom. (+2/+1) lies 1.27 eV above the valence-band top and 2.27 eV below the conduction-band bottom. (+1/0) lies 3.04 eV above the valence-band top and 0.50 eV below the conduction-band bottom. (0/−1) isn't settled, and came out 3.31 eV above the valence-band top and 0.23 eV below the conduction-band bottom.", "Counting from the valence-band top, the study from r²SCAN's energies, in the same gap, has (+3/+2) at 0.97 eV; (+2/+1) at 1.35 eV; (+1/0) at 3.02 eV.", "At a charge of +3, its nearest Si (at first 1.73 Å away) moves about 0.45 Å outwards, and its nearest Li (at first 2.06 Å away) moves about 0.3 Å outwards. At a charge of +2, with one unpaired electron and 69% of the atoms' spin on one Si, three N and one La, its nearest Si (at first 1.73 Å away) moves about 0.15 Å outwards, and its nearest Li (at first 2.06 Å away) moves about 0.2 Å outwards. At a charge of +1, its nearest Si (at first 1.73 Å away) moves about 0.05 Å inwards, and its nearest Li (at first 2.06 Å away) moves about 0.15 Å outwards. At a charge of 0, with one unpaired electron and 35% of the atoms' spin on two La, its nearest Si (at first 1.73 Å away) moves about 0.05 Å inwards, and its nearest Li (at first 2.06 Å away) moves about 0.15 Å outwards. At a charge of −1, its nearest Si (at first 1.73 Å away) moves about 0.05 Å inwards, and its nearest Li (at first 2.06 Å away) moves about 0.1 Å outwards.", "At a charge of −1 a carrier has a wide orbital, which in so small a cell gains up to 0.10 eV too much by exchange with itself, so it may be bound that much less.", "Much of the conduction-band bottom lies on La, whose 4f levels r²SCAN misplaces, so the defect's levels are less sure than usual.", "HSE06 often makes so wide a gap too narrow, by a few tenths of an eV or, in the widest, by over 2 eV, so levels may lie further from one edge or both than is given, and one just inside the true gap may be missed."]}, "run_times": {"this_property": ["Our DFT code, r²SCAN single point (52 atoms, 12 k-points): 20 s on 4 vCPUs (Intel Xeon).", "Our DFT code, HSE06 single point with band energies (52 atoms, 12 k-points, bands at 2 k-points): 3.7 min on 32 vCPUs (Intel Xeon).", "Our DFT code, r²SCAN single point with band energies (52 atoms, 32 k-points, bands at 4 k-points): 20 s on 16 vCPUs (Intel Xeon).", "Our DFT code, r²SCAN DFPT Γ-point phonons, permittivity and Born charges with their ground state (52 atoms, 24 k-points, further k-points of its own for the field's response): 1.8 min on 16 vCPUs (AMD EPYC).", "pydefect, finite-size charge corrections, 20 runs: 2 to 4 s each on 4 vCPUs, summing to 53 s.", "Its runs, timed or not, include those on the perfect crystal, and the semilocal search for the defect's structures."]}}